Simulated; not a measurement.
{"formula": "MnVCl4", "space_group": "Imma", "property": "a calculation that gave no result", "of": {"calculation": "magnetocrystalline anisotropy", "settings": {"functional": "r2SCAN", "self-consistent": false}}, "method": {"name": "magnetocrystalline anisotropy, for the crystal as relaxed in r²SCAN+U (U = 1.7 eV on Mn and 1 eV on V)", "program": "dft"}, "notes": ["The remaining notes are on the crystal's structure and ground state.", "In our tests on five chlorides and bromides, the gap in r²SCAN with a U was up to 1.5 eV too narrow.", "r²SCAN+U can choose the wrong magnetic order, or give one to a crystal that really has none."], "caution": "The crystal's structure or ground state is in some doubt; see the notes after the results.", "structure": {"cell": {"a": 7.232, "b": 7.42, "c": 10.395}, "sites": [["Mn", "4a", 0, 0, 0], ["V", "4c", 0.25, 0.25, 0.25], ["Cl", "8h", 0, 0.0157, 0.2451], ["Cl", "8i", 0.2416, 0.25, 0.0089]], "relaxed_in": "r²SCAN+U (U = 1.7 eV on Mn and 1 eV on V)", "starting_structure": "a calculated one from the Alexandria database"}, "ground_state": {"method": "r²SCAN+U", "program": "dft", "energy_above_hull_meV_per_atom": 1, "magnetic_order": "antiferromagnetic", "kind_of_order_is_decided_in_this_method": false}, "notes_on_the_results": {"notes": ["The anisotropy is not settled, since the spins' response to spin–orbit coupling comes out unstable. An unstable response may be the method's fault, or the calculated collinear order may be no minimum.", "The remaining notes are on the crystal's structure and ground state.", "The magnetic order is undecided, since the lowest states are too close to rank with confidence.", "In its magnetic order, a distortion shifts atoms by up to 0.02 Å, which is averaged out in the structure that is given."]}, "run_times": {"this_calculation": ["r²SCAN single point with force-theorem magnetic anisotropy, stopped by an error, 3 runs (24 atoms, 24 k-points, spin-polarised): 2.8 to 3.5 min each on 16 vCPUs (Intel Xeon), summing to 9.2 min."]}}